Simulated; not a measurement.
{"material": "amorphous In₆₇Sn₃₃ oxide", "nominal_atomic_percent": {"In": 25.14, "O": 62.48, "Sn": 12.38}, "how_its_cells_were_made": "The learned potential PET-MAD-S 1.6 cooled 6 melts of about 100 atoms (starting temperature 3700 to 4100 K) at 81 to 91 K/ps, with its pressure corrected to DFT's, to 45% of their starting temperature, and then to 300 K in a few ps. VASP, in r²SCAN+rVV10 without spin, then relaxed each glass's atoms and volume at 0 K. Springs kept the hot anions from pairing. So fast a quench leaves more disorder than a real glass has, and the composition may really crystallise or unmix.", "cell": "Number 2 of 6. One cell's values scatter about the glass's.", "atoms_in_the_cell": {"In": 26, "O": 63, "Sn": 12}, "structure": {"method": "A learned potential's quench, last relaxed in r²SCAN+rVV10 by our DFT code.", "cubic_cell_side_angstrom": 11.066, "positions_angstrom": {"In": [[3.96, 1.77, 4.61], [3.43, 7.71, 0.6], [1.2, 1.18, 3.2], [9.47, 0.61, 0.03], [9.42, 6.19, 2.71], [2.58, 8.06, 7.51], [2.79, 0.7, 7.45], [9.39, 3.39, 4.9], [7.01, 8.26, 3.52], [8.59, 6.1, 9.86], [1.17, 6.26, 5.07], [11.05, 7.25, 0.22], [4.79, 4.09, 6.96], [1.14, 2.7, 6.1], [1.31, 2.43, 10.16], [8.81, 3.55, 0.86], [4.85, 0.09, 9.95], [2.04, 4.78, 2.31], [8.09, 9.59, 8.48], [6.57, 4.21, 3.84], [6.0, 5.84, 1.28], [9.44, 8.5, 5.6], [5.26, 6.91, 8.97], [9.1, 2.48, 8.67], [6.15, 3.37, 9.82], [4.15, 2.5, 1.49]], "O": [[4.57, 10.94, 7.92], [1.62, 6.07, 0.63], [7.02, 6.03, 8.37], [2.61, 0.76, 9.73], [1.47, 8.75, 0.93], [8.4, 8.21, 10.09], [4.94, 1.97, 10.74], [6.08, 9.53, 2.1], [8.85, 2.16, 6.66], [7.19, 10.89, 7.11], [5.84, 6.25, 3.43], [3.1, 7.14, 9.54], [8.36, 6.98, 4.49], [7.29, 8.34, 6.69], [2.24, 10.28, 3.07], [7.72, 4.47, 5.61], [4.01, 5.65, 0.79], [1.73, 9.92, 7.79], [2.18, 0.91, 5.33], [7.87, 2.3, 10.42], [0.69, 1.49, 7.88], [8.28, 9.78, 4.27], [5.35, 5.96, 6.1], [3.8, 9.98, 0.46], [7.87, 1.7, 4.27], [9.22, 0.32, 9.01], [9.38, 4.51, 8.68], [5.73, 3.75, 2.02], [10.3, 7.98, 2.01], [1.46, 6.38, 7.14], [2.56, 3.53, 0.4], [10.39, 2.45, 10.45], [3.15, 2.82, 6.81], [4.66, 8.35, 7.61], [8.54, 4.28, 2.95], [6.22, 2.75, 7.79], [0.21, 8.15, 4.65], [7.16, 4.86, 10.91], [11.05, 2.35, 4.39], [2.95, 5.43, 4.12], [10.64, 6.91, 9.35], [8.48, 10.31, 1.27], [4.47, 0.81, 2.76], [5.37, 0.41, 5.43], [0.28, 5.45, 3.33], [4.53, 4.78, 9.07], [9.7, 5.5, 0.64], [10.7, 10.76, 3.2], [5.5, 3.04, 5.19], [5.23, 8.87, 4.63], [2.69, 2.82, 3.09], [7.62, 7.28, 1.69], [9.33, 1.72, 1.83], [3.69, 7.96, 2.67], [0.12, 10.37, 10.29], [5.58, 7.62, 10.94], [9.9, 9.47, 7.34], [1.36, 4.32, 9.07], [9.53, 6.64, 6.82], [2.78, 7.83, 5.43], [1.33, 1.13, 1.09], [6.64, 10.17, 10.02], [11.06, 4.41, 6.16]], "Sn": [[11.03, 10.71, 8.3], [0.64, 9.05, 2.94], [7.16, 8.92, 0.46], [2.8, 5.17, 10.21], [10.94, 5.51, 7.93], [5.63, 9.75, 6.5], [6.94, 1.61, 6.16], [8.74, 0.26, 3.09], [1.88, 10.59, 0.15], [4.24, 9.91, 2.76], [4.26, 6.92, 4.5], [7.56, 6.28, 6.44]]}}, "density": {"method": "The volume that VASP's r²SCAN+rVV10 gave after the learned potential's quench.", "known_error": "It was 4% from the measured density (root mean square) in 45 oxide glasses and dense films.", "g_per_cm3": 6.64}, "thermal_conductivity": {"method": "Calculated by the harmonic theory of Allen and Feldman, in r²SCAN+rVV10 without spin, by our plane-wave PAW DFT code. That relaxed the cell's atoms again at its volume, to 0.003 eV/Å, and found its force constants by perturbation theory, at 500 eV and Γ. They were interpolated to 4×4×4 wavevectors, with the long-ranged forces of the Born charges. A mode's diffusivity sums its couplings to the others by the heat flux, and we gave that sum's delta function a Gaussian's standard deviation of 0.98 meV, which is four spacings of the lower half of the modes. The modes have Bose–Einstein statistics, and the structure is frozen at every temperature. Anharmonicity, the long free paths of sound waves, any electrons' heat and a film's interfaces are left out.", "known_error": "It usually reads low, and it failed its check on films. For about 55 bulk oxide glasses at room temperature, it gave a median 0.8 of the measured value, and 0.65 to 1.1 for eight in ten. About a quarter of those were measured as diffusivities, which we multiplied by our own heat capacities. For 19 oxide and nitride films the median was 0.8 too, but that range was 0.5 to 1.6, and it predicted the changes between one laboratory's films no better than assuming none. In–Zn and In–Ga–Zn oxides read 0.45 to 0.75, and no oxide of Hf or Zr could be checked. Other temperatures are nearly unchecked, and the cold values can be much lower still, as Si₃N₄'s was at 100 K.", "cautions": ["Some of these results are doubtful; see the notes after them."], "at_300_k_w_per_m_k": 0.768, "along_x_y_and_z_at_300_k_w_per_m_k": [0.752, 0.773, 0.781], "by_temperature_w_per_m_k": {"100 K": 0.432, "150 K": 0.568, "200 K": 0.661, "250 K": 0.724, "300 K": 0.768, "400 K": 0.822, "500 K": 0.851, "600 K": 0.868}, "notes_on_the_results": {"cautions": ["In this cell, the Bragg reflections are near or over our limit for a glass, so there may be some crystalline order."]}}, "dielectric_response": {"method": "Perturbation theory in r²SCAN+rVV10 by our DFT code, on a shifted 2×2×2 mesh, with the ions' part from the harmonic modes at Γ. One soft mode can dominate that part in a cell.", "known_error": "These weren't themselves checked against measurements. In 356 oxide cells both constants were a median 2% above those of a method in VASP, whose static constant erred by about 25% against measured oxides. That one was 1.6 to 1.8 times too high for five of nine films with much La or Zr, and only 0.4 to 0.6 of the four highest measured constants, those of Nb₂O₅, SrTa₂O₆, LaLuO₃ and a bismuth borate.", "electronic_dielectric_constant": 4.37, "static_dielectric_constant": 14.5, "mean_born_charges_e": {"In": 3.28, "O": -2.12, "Sn": 4.02}}, "run_times": ["r²SCAN+rVV10 relaxation, perturbation theory with a field and Allen–Feldman sums in our DFT code (101 atoms): 654 s on 16 vCPUs (AMD EPYC)."]}